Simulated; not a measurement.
{"formula": "Sm2Cr2Fe15", "space_group": "R-3m", "property": "electric field gradients and quadrupole couplings", "method": {"name": "r²SCAN", "program": "our DFT code", "known_error": "In our tests on 74 crystals, none a known magnet or with a U, 83 quadrupole couplings lay typically 10% from the measured ones, but small ones can be far off, and in four salts with nearly degenerate d orbitals Fe's Mössbauer splittings were mostly 1.6 to 3 times too large."}, "notes": ["The gradients are for atoms at rest. Vzz is the tensor's principal value of largest size. A coupling is the size of eQVzz/h, for the isotope's tabulated quadrupole moment Q (Stone, IAEA, INDC(NDS)-0833, 2021). A site's number counts its element's sites in the structure's order.", "The gradients are those of the magnetic state, whose order, uneven filling of the orbitals or slight distortion can give a site a gradient or an asymmetry that the structure's symmetry forbids. Where it makes a site's atoms differ, the largest is given. An NQR line leaves out the hyperfine field of that order, which would split it.", "In our tests on five metals of lanthanides with 4f in the core, each relaxed in both codes, our DFT code's and VASP's gradients at atoms other than the lanthanide and Pt differed by up to a quarter, and small ones and their asymmetries by more.", "Any hyperfine field from the 4f moments of Sm is left out.", "The remaining notes are on the crystal's structure and ground state.", "Sm is calculated as trivalent, with its 4f electrons held in the core, so their moment and levels are left out. Its PAW file is pslibrary's, regenerated with an added f projector that was set by agreement with VASP.", "r²SCAN puts the magnetic metals Cr, Fe and Co too low in energy beside many of their compounds, so one that has been made can seem unstable, most of all where that element is among its competing phases.", "r²SCAN can give a metal moments that are too large, or that the real one lacks, and can choose the wrong order."], "caution": "Some of these results are doubtful; see the notes after them.", "values": {"sites": {"Sm": {"Vzz_1e21_V_per_m2": null}, "Cr": {"Vzz_1e21_V_per_m2": 2.26, "asymmetry": 0.0, "Vzz_axis": "along c (towards a neighbouring Cr)", "isotope": "53Cr", "quadrupole_coupling_size_MHz": 8.18, "highest_NQR_line_MHz": 4.09}, "Fe1": {"Vzz_1e21_V_per_m2": 5.27, "asymmetry": 0.35}, "Fe2": {"Vzz_1e21_V_per_m2": 5.88, "asymmetry": 0.78}, "Fe3": {"Vzz_1e21_V_per_m2": -5.75, "asymmetry": 0.46}}}, "structure": {"cell": {"a": 8.602, "c": 12.393}, "sites": [["Sm", "6c", 0, 0, 0.3393], ["Cr", "6c", 0, 0, 0.0789], ["Fe", "9d", 0.5, 0, 0.5], ["Fe", "18f", 0.3008, 0, 0], ["Fe", "18h", 0.1659, 0.8341, 0.1738]], "relaxed_in": "r²SCAN", "starting_structure": "a calculated one from the Materials Project"}, "ground_state": {"method": "r²SCAN", "program": "our DFT code", "energy_above_hull_meV_per_atom": 106, "magnetic_order_without_4f_moments": "ferrimagnetic"}, "notes_on_the_results": {"notes": ["In 10²¹ V/m², Vzz comes out as +7.79 (asymmetry 0.00) at Sm. That isn't given as a value, since the 4f electrons are frozen as a round shell, which leaves out their own gradient.", "By Löwdin's projections, Cr's d orbitals hold 5.28 electrons, and dxy + dx²−y² − (dxz + dyz)/2 − dz² is −0.33, with z along the axis of Vzz. These counts move charge from anions to cations, so they compare only between sites with like neighbours, and to about 0.03 electron. A positive imbalance makes Vzz more positive, but uneven p orbitals, which aren't counted, often outweigh it.", "At Fe1, Fe2 and Fe3, a coarser mesh of k-points may change the gradient by up to a quarter, or by 0.04 × 10²¹ V/m² where it is small.", "The remaining notes are on the crystal's structure and ground state.", "The search of magnetic orders also led to another form, with space group R-3m and 14.20 Å³ per atom, which is 7 meV per atom lower, and which the energy above the hull doesn't count."]}, "run_times": {"this_property": ["Our DFT code, r²SCAN single point with electric field gradients, 2 runs (19 atoms, spin-polarised): 52 s (400 k-points) and 2.1 min (864 k-points) on 16 vCPUs (AMD EPYC).", "Our DFT code, r²SCAN single point (19 atoms, 400 k-points, spin-polarised): 76 s on 16 vCPUs (AMD EPYC).", "Together these used 68 vCPU-minutes."]}}